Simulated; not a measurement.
{"formula": "LiScF4", "space_group": "I4_1/a", "property": "surface energy and band edges", "of": {"face": "(1 1 2)", "termination": "F, with F at 0.21 Å and F at 0.30 Å beneath it as cut"}, "method": {"name": "r²SCAN on a slab, with HSE06 for the band edges that are marked so", "program": "dft", "known_error": "In our tests on ten faces, ionisation energies were on average 0.4 eV off in HSE06 and 0.8 in r²SCAN, and up to 1.1 and 1.7 too low (MgO), and seven faces' affinities 0.3 and 0.4 eV off on average, and up to 0.9 and 1.2; the surface energy is untested."}, "notes": ["The band edges are the crystal's own, and leave out the face's states in the gap.", "The cut breaks 9.3 Sc–F (2.09 to 2.19 Å) and 4.6 Li–F (1.86 Å) bonds per nm², for the two new faces together.", "The slab is bare and stoichiometric. A learned potential (PET-OMat) chose its cut and starting positions, from which r²SCAN relaxed it, with its middle held. A reconstruction may have been missed.", "The remaining notes are on the crystal's structure and ground state.", "The measured crystal that matches it was made under high pressure, and may be only metastable at normal pressure.", "The gap of a halide in r²SCAN is typically 25 to 35% too narrow, by our tests."], "caution": "Some of these results are doubtful; see the notes after them.", "values": {"surface_energy_J_per_m2": 0.54, "ionisation_energy_eV": 9.6, "electron_affinity_eV": 2.6, "ionisation_energy_hse06_eV": 10.71, "electron_affinity_hse06_eV": 1.87, "gap_at_face_eV": 6.6, "filled_surface_states_above_valence_top_eV": 0.39, "tensile_surface_stress_averaged_over_directions_N_per_m": 1.7, "outer_atoms_move_out_from_slab_middle_A": {"F": -0.02}}, "structure": {"origin_choice": 2, "cell": {"a": 4.971, "c": 10.05}, "sites": [["Li", "4a", 0, 0.25, 0.125], ["Sc", "4b", 0, 0.25, 0.625], ["F", "16f", 0.1761, 0.0379, 0.7949]], "relaxed_in": "r²SCAN", "starting_structure": "a measured one from the Crystallography Open Database", "slab": {"atoms": 72, "thickness_A": 17.3, "surface_cell": {"a": 6.13, "b": 7.03, "gamma": 90.0}}}, "ground_state": {"method": "r²SCAN", "program": "dft", "energy_above_hull_meV_per_atom": 0, "magnetic_order": "none"}, "notes_on_the_results": {"notes": ["The gap is wider than any in our tests, so the band edges may be off by more than in those.", "Another cut of this face gives 0.54 J/m²."]}, "run_times": {"this_property": ["The learned potential PET-OMat, first guess at the structure, which DFT may not use (12 atoms): 10 s on 4 vCPUs (Intel Xeon).", "The learned potential PET-OMat, screening and relaxations of candidate slabs, 3 runs (at most 128 atoms): from 71 s (1 face) to 5.8 min (12 faces) on 16 vCPUs (AMD EPYC), summing to 8.3 min.", "r²SCAN relaxation in a fixed cell, 10 runs (cell with vacuum): from 11 s (36 atoms, 16 k-points, 5 steps) to 41 s (48 atoms, 9 k-points, 9 steps) on 16 vCPUs (Intel Xeon), summing to 4.2 min.", "r²SCAN single point, 10 runs (cell with vacuum): from 9 s (36 atoms, 25 k-points) to 26 s (60 atoms, 20 k-points) on 16 vCPUs (Intel Xeon), summing to 3.1 min.", "r²SCAN single point, 8 runs: from 4 s (12 atoms, 5×5×5 k-mesh) to 24 s (48 atoms, 4 k-points, cell with vacuum) on 4 vCPUs (Intel Xeon), summing to 2.0 min.", "r²SCAN single point with band energies, 5 runs (cell with vacuum): from 28 s (60 atoms, 20 k-points, bands at 29 k-points) to 47 s (48 atoms, 25 k-points, bands at 38 k-points) on 16 vCPUs (Intel Xeon), summing to 3.4 min.", "r²SCAN single point with band energies, 2 runs (12 atoms, bands at 1 k-point): 5 s (75 k-points) and 6 s (4×4×4 k-mesh) on 4 vCPUs (Intel Xeon).", "HSE06 single point with band energies (12 atoms, 4×4×4 k-mesh, bands at 5 k-points): 13 s on 16 vCPUs (AMD EPYC).", "HSE06 single point, 5 runs (cell with vacuum): from 18 s (36 atoms, 6 k-points) to 38 s (48 atoms, 4 k-points) on 16 vCPUs (Intel Xeon), summing to 2.4 min.", "Together these used 5.9 vCPU-hours.", "These runs were for 5 cuts of its faces together."]}}